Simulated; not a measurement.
{"formula": "ScRh", "space_group": "Pm-3m", "property": "relaxed structure and ground state", "method": {"name": "vdW-DF3-opt2", "program": "VASP 6.6.1", "in_general": "The crystal is relaxed with density functional theory in VASP, a plane-wave PAW code, using vdW-DF3-opt2, a nonlocal van der Waals functional, with spin. DFT starts from a learned potential's guess (PET-MAD or PET-OMat) where that lies near the starting structure, and from the starting structure too where the guess goes far. A few collinear magnetic orders are tried wherever a moment survives, and the relaxation keeps the starting symmetry unless such an order lowers it. All this is at 0 K, for perfectly ordered crystals, without zero-point energy, spin–orbit coupling or a Hubbard U. VASP gives the energies, forces and stresses, and our own optimiser moves the atoms and the cell, with the stress corrected for the finite cutoff."}, "values": {"volume_Å3_per_atom": 16.39, "density_g_per_cm3": 7.49, "formation_energy_eV_per_atom": -1.04, "band_gap_eV": 0.0, "magnetic_order": "none"}, "structure": {"cell": {"a": 3.2}, "sites": [["Sc", "1a", 0, 0, 0], ["Rh", "1b", 0.5, 0.5, 0.5]], "relaxed_in": "vdW-DF3-opt2", "starting_structure": "a measured one from the Crystallography Open Database", "before_relaxation": {"space_group": "Pm-3m", "cell": {"a": 3.204}, "sites": [["Sc", "1a", 0, 0, 0], ["Rh", "1b", 0.5, 0.5, 0.5]]}}, "measured": ["Measured at an unlisted temperature: a = 3.204 Å (Dwight et al., Acta Crystallographica 18, 835, 1965; COD 2310892). The relaxed volume is 0.4% smaller."], "notes_on_the_results": {"notes": ["Relaxed ScRh: space group Pm-3m, 2 atoms in the primitive cell, 16.39 Å³ per atom, 7.49 g/cm³", "Neighbours: Sc has 8 Rh at 2.77 Å and 6 Sc at 3.20 Å. Rh has 8 Sc at 2.77 Å and 6 Rh at 3.20 Å.", "Formation energy: −1.040 eV per atom, from hcp Sc (space group P6_3/mmc) and fcc Rh (space group Fm-3m).", "Magnetism: no moments. No lower state came from starting with parallel spins.", "Band gap (vdW-DF3-opt2): none, so it is a metal. The density of states at the Fermi level, averaged over about 0.1 eV, is 0.32 per eV per atom."]}, "run_times": {"this_calculation": ["VASP, vdW-DF3-opt2 single point, 3 runs (2 atoms, light settings): from 9 s (1,372 k-points) to 39 s (128 k-points, spin-polarised) on 16 vCPUs, summing to 75 s.", "The learned potential PET-OMat, finite-difference Hessian to precondition DFT's relaxation, 2 runs (2 atoms): 10 s each on 4 vCPUs (AMD EPYC).", "VASP, vdW-DF3-opt2 relaxation, 2 runs (2 atoms): 29 s (1,372 k-points, 2 steps) and 66 s (3,456 k-points, 3 steps) on 16 vCPUs (Intel Xeon).", "VASP, vdW-DF3-opt2 single point with band energies (2 atoms, 1,372 k-points, bands at 140 k-points): 29 s on 16 vCPUs (Intel Xeon).", "Together these used 54 vCPU-minutes."]}}